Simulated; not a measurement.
{"formula": "LiBaNpSe3", "space_group": "Cmcm", "property": "refractive index and optical absorption", "method": {"name": "r²SCAN+rVV10 by independent particles, moved to HSE06's gap, without excitons, local fields, phonons or spin–orbit coupling", "program": "dft", "known_error": "In our test on PbTe, whose gap spin–orbit coupling nearly closes, this method falsely made it a solar cell of 28% efficiency."}, "notes": ["Spin–orbit coupling, which is left out, splits a partly filled f shell, and may change the gap and this spectrum markedly.", "The onsets share the error of HSE06's gap. We have no test on such magnets, and in our tests on four magnetic dioxides of actinides HSE06 missed the measured gap by 0.3 eV on average.", "Coordinates of k are in the reciprocal axes of the conventional cell.", "The remaining notes are on the crystal's structure and ground state.", "A partly filled 5f shell has several states in r²SCAN, and a calculation can end in one that is up to 0.1 eV per atom above the lowest, with another gap and another ranking of the magnetic orders.", "The ground state's moments on neptunium are the spins alone, without the orbital moments that spin–orbit coupling brings. The real moments on neptunium, and their order, may be quite different, or they may vanish.", "r²SCAN puts the filled 5f levels of neptunium too high and the empty ones too low, so the real gap may be much wider than r²SCAN's.", "With spin–orbit coupling a gap in r²SCAN+rVV10 is usually too narrow, so it needn't be nearer the real one than the gap without.", "r²SCAN+rVV10 can choose the wrong magnetic order, or give one to a crystal that really has none."], "caution": "Some of these results are doubtful; see the notes after them.", "structure": {"cell": {"a": 4.315, "b": 13.913, "c": 10.956}, "sites": [["Li", "4c", 0, 0.4716, 0.25], ["Ba", "4c", 0, 0.747, 0.25], ["Np", "4a", 0, 0, 0], ["Se", "4c", 0, 0.0709, 0.25], ["Se", "8f", 0, 0.3642, 0.0648]], "relaxed_in": "r²SCAN+rVV10", "starting_structure": "a calculated one from the Open Quantum Materials Database"}, "values": {"refractive_index_at_long_wavelengths": 2.44, "electronic_permittivity": 5.97, "refractive_index_at_589_nm": 2.67, "refractive_index_at_589_nm_by_polarisation": {"along a": 2.77, "along b": 2.55, "along c": 2.67}, "birefringence_at_long_wavelengths": 0.135, "birefringence_at_589_nm": 0.227, "abbe_number": null, "onset_of_direct_absorption_at_1_per_μm_eV": 1.73, "onset_above_band_gap_eV": 0.43, "onset_of_direct_absorption_at_10_per_μm_eV": 2.54, "direct_absorption_at_589_nm_per_μm": 3.2, "efficiency_of_an_ideal_solar_cell_0.5_μm_thick_by_direct_absorption_percent": 22.9}, "ground_state": {"method": "r²SCAN+rVV10", "program": "dft", "energy_above_hull_meV_per_atom": 0, "magnetic_order": "ferromagnetic", "kind_of_order_is_decided_in_this_method": false}, "notes_on_the_results": {"notes": ["Spin–orbit coupling takes much of r²SCAN+rVV10's gap, so this spectrum, which lacks it, may be far from the real one.", "Every transition is moved up by 0.85 eV, which makes the least direct gap 1.42 eV, as in HSE06. The band gap in HSE06 is 1.30 eV, and without phonons nothing is absorbed between the two.", "The transition across r²SCAN+rVV10's least direct gap, at the zone-boundary point k = (0, 1, 0), is weak: its Kane energy 2|p|²/m is 0.17 eV, as a mean over polarisations (0.00 along a, 0.00 along b and 0.52 along c). The first transition at that point whose mean Kane energy is 1 eV or more lies 2.13 eV higher.", "Direct absorption that is under 1 per μm, but can still matter in a thick piece, begins at the least direct gap of 1.42 eV.", "Some polarisation reaches 1 per μm at 1.45 eV, and at 1.81 eV all of them do, a spread of 0.36 eV. By axis, it is first reached at 1.75 eV along a, 1.81 eV along b and 1.45 eV along c.", "Up to 8 eV, the mean ε₂, smoothed by 0.1 eV, has peaks of 2.4 at 2.7 eV, 1.9 at 3.4 eV, 7.9 at 5.6 eV and 9.2 at 7.0 eV.", "Light of 589 nm lies above the direct gap, so the index there is the real part of a complex one, which we haven't tested and which can change fast with the wavelength. The mean index rises by 0.1441 from 656 to 486 nm, for an Abbe number of 11.6, which doesn't count, since the crystal absorbs at or near those wavelengths.", "Sunlight (AM1.5G) offers 35.9 mA/cm² above the band gap of 1.30 eV, of which a film 500 nm thick on a mirror, with no reflection at its front, absorbs 25.1 by direct transitions. With only the radiative loss of a perfect absorber with that gap, a film's efficiency would be 22.9%. That is as uncertain as the absorption near the edge.", "The shift exceeds the gap that it corrects, so the strength of the absorption near the edge is uncertain. Where that absorption is strong, the index is uncertain too, even at long wavelengths. In a magnet one shift for all transitions is crude, and those within an ion's own shell, which colour many such crystals, are missing. With Np, spin–orbit coupling could lower the edge by anything from almost nothing to about 1.2 eV, and no value from this spectrum is corrected for that. If p, d or f levels of Np form a band edge, spin–orbit coupling mixes them, which can brighten a weak or forbidden transition, though not one that parity forbids, and can shrink the spread between polarisations. r²SCAN+rVV10 misplaces the f levels of Np, so the transitions from or to them are unreliable.", "The remaining notes are on the crystal's structure and ground state.", "The magnetic order is undecided, since the lowest states are too close to rank with confidence.", "The gap depends on the order: in r²SCAN+rVV10 and on the same k-points, another state, with opposed spins and no net moment, has a gap that is 0.18 eV wider."]}, "run_times": {"this_property": ["HSE06 single point with band energies, 2 runs (12 atoms, 24 k-points, bands at 4 k-points, spin-polarised): 5.2 to 6.1 min each on 16 vCPUs (Intel Xeon).", "PBEsol+U single point, 3 runs (12 atoms, 12 k-points, spin-polarised): 20 s to 3.0 min each on 4 vCPUs (Intel Xeon), summing to 4.4 min.", "PBEsol+U search for the lowest filling of the orbitals (12 atoms, 12 k-points, spin-polarised, light settings): 5.0 min on 4 vCPUs (Intel Xeon).", "r²SCAN+rVV10 single point with independent-particle optics, 2 runs (12 atoms, 144 k-points, spin-polarised): 2.1 min (1 k-point for the optics, 53 empty bands) and 3.6 min (93 empty bands, k·p interpolation between the k-points) on 16 vCPUs.", "Together these used 5.1 vCPU-hours."]}}